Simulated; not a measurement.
{"formula": "CsAgBrCl", "space_group": "P4/nmm", "property": "relaxed structure and formation energy", "method": {"name": "r²SCAN+rVV10", "program": "dft"}, "notes": ["A learned potential took the relaxation's first steps, and DFT finished it. No distortion of lower symmetry was looked for, except any that an order of spins or orbitals brings, so the crystal may be unstable against one.", "The hull is built from a list of measured and predicted phases of these elements, in the same method. Most of those were relaxed by a learned potential and then loosely by DFT, which in a few left the potential's cell as it was.", "In our tests the cohesive energies of 22 transition metals missed by 0.4 eV per atom on average, and a compound carries its elements' errors in proportion.", "The formation energy is relative to bcc Cs, fcc Ag, solid Br₂ and Cl₂ molecules.", "Our list of phases has no other structure of this formula, so none was compared.", "r²SCAN+rVV10 puts Cu's and Ag's filled d levels too high, so such a compound's gap is typically 1 to 2 eV too narrow, and can close."], "values": {"formation_energy_eV_per_atom": -1.373, "energy_above_hull_meV_per_atom": 16, "cohesive_energy_eV_per_atom": 3.06, "band_gap_eV": 2.44, "gap_is_direct": false, "least_direct_gap_eV": 3.01, "density_g_per_cm3": 4.47, "volume_Å3_per_atom": 33.11, "magnetic_order": "none", "dimensions_of_bonding": 3, "is_polar": false, "nearest_neighbours_Å": {"Ag–Cl": 2.5, "Ag–Br": 2.8, "Cs–Cl": 3.38}, "neighbours": {"Cs": "5 Cl (1 at 3.38 and 4 at 3.72 Å) and 4 Br at 3.91 Å", "Ag": "1 Cl at 2.50 Å and 4 Br at 2.80 Å [AgClBr₄ square pyramid]", "Br": "4 Ag at 2.80 Å and 4 Cs at 3.91 Å", "Cl": "1 Ag at 2.50 Å and 5 Cs (1 at 3.38 and 4 at 3.72 Å)"}, "shortest_distances_of_other_pairs_Å": {"Cs–Ag": 3.99}, "lowest_mixture_of_other_formulas": [{"formula": "AgBr", "space_group": "Fm-3m", "share_of_atoms": 0.5, "formation_energy_eV_per_atom": -0.436, "structure_is_from": "the Materials Project"}, {"formula": "CsCl", "space_group": "Pm-3m", "share_of_atoms": 0.5, "formation_energy_eV_per_atom": -2.341, "structure_is_from": "the Materials Project"}], "energy_above_that_mixture_meV_per_atom": 16}, "structure": {"origin_choice": 2, "cell": {"a": 5.183, "c": 9.86}, "sites": [["Cs", "2c", 0.25, 0.25, 0.2969], ["Ag", "2c", 0.25, 0.25, 0.8927], ["Br", "2a", 0.75, 0.25, 0], ["Cl", "2c", 0.25, 0.25, 0.6392]], "relaxed_in": "r²SCAN+rVV10", "before_relaxation": {"source": "a calculated one, made by putting other elements into a structure from the Materials Project or the Crystallography Open Database and relaxing it with the learned potential PET-OMat", "space_group": "P4/nmm", "origin_choice": 2, "cell": {"a": 5.281, "c": 10.224}, "sites": [["Cs", "2c", 0.25, 0.25, 0.3035], ["Ag", "2c", 0.25, 0.25, 0.8943], ["Br", "2a", 0.75, 0.25, 0], ["Cl", "2c", 0.25, 0.25, 0.6458]]}}, "notes_on_the_results": {"notes": ["Through its 4 Br and 1 Cl, Ag shares edges with 4 Ag, and corners with 4 Ag (Ag–Br–Ag 136°). That count leaves out Cs.", "No moments survive from a start with parallel spins.", "The band gap is indirect, from M to Γ. The least direct gap lies at Γ."], "on_the_method": {"known_error": "On compounds with a large volume per atom in our tests, it missed measured formation enthalpies by 0.06 eV per atom and volumes by 1.7% on average. Its competing phases and elements may have used any of our builds. Put on one zero, their energies agreed within 0.13 meV per atom in nine of ten, but about one magnetic run in fifty ended in another state."}}, "run_times": {"relaxation_and_ground_state": ["The learned potential PET-MAD, first guess at the structure, which DFT may not use (8 atoms): 9 s on 4 vCPUs (Intel Xeon).", "r²SCAN+rVV10 single point, 2 runs (8 atoms): 5 s (36 k-points, spin-polarised) and 9 s (150 k-points) on 4 vCPUs (AMD EPYC).", "r²SCAN+rVV10 relaxation (8 atoms, 36 k-points, 6 steps): 10 s on 4 vCPUs (AMD EPYC).", "r²SCAN+rVV10 single point with band energies, 2 runs (8 atoms, 75 k-points): 4 s (bands at 6 k-points) and 10 s (bands at 44 k-points) on 4 vCPUs (AMD EPYC).", "Together these used 3.1 vCPU-minutes."]}}